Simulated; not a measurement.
{"material": "amorphous Hf₆₁Ta₃₃Nb₆ oxide", "family": "amorphous high-κ oxides", "design": {"base": "Hf", "second": "Nb", "second_percent": 6, "third": "Ta", "third_percent": 33, "fourth": null, "fourth_percent": 0, "nitrogen": 0}, "nominal_atomic_percent": {"Hf": 19.09, "Nb": 1.88, "O": 68.7, "Ta": 10.33}, "method": "One cell of this glass, which learned potentials quenched from the melt and DFT then relaxed. One cell's values scatter about the glass's. Springs kept the hot anions from pairing. So fast a quench leaves more disorder than a real glass has, and the composition may really crystallise or unmix. VASP then calculated the cells in r²SCAN+rVV10 at one k-point, without spin. A cell counts as relaxed if no force is over 0.15 eV/Å. A learned potential proposes how the ions follow a strain or a field, and directions in which it slides are pinned. That can leave one cell's modulus a fifth too high. The moduli are Voigt's averages, an upper bound. Neighbours are counted within 1.32 times the cation's usual distance to its three nearest anions, and their means are over the cations. The mean bond length averages each kind of bond's median. The formation energy is from the elements' crystals and molecules, whose runs had their own cutoff and k-meshes, with no correction. The electrons' responses are plain r²SCAN's. The spectrum is of independent electrons on a finer mesh, with the empty bands raised by HSE06's shift. Tauc's line is fitted where α is 30,000 to 200,000 per cm, and no gap is given where it ends well below the cells' lowest transitions. The index is at 633 nm, from ε∞ in a finite field, with that spectrum's dispersion.", "check_against_measurements": {"summary": "Against measurements on dense films and bulk glasses of oxides and oxynitrides, this method's mean error, and its root-mean-square error in a change, were: density 1% low and 5% (45 cases); Young's modulus 18% low and 21% (29 cases); index 1% high and 3% (34 cases); dielectric constant κ 3% low and 37% (76 cases); Tauc gap 13% low and 23% (31 cases, and 1 with no value). Over amorphous materials of all sorts, they were 1% high and 2% for 50 bond lengths, and 1% high and 13% for 53 coordination numbers. No formation energy or thermal conductivity was compared.", "properties": {"density": {"bar": "met", "least_change_taken_as_resolved": "12%"}, "Young's modulus": {"bar": "missed, with an error in a change of 21% (23% among films), against a bar of 11% and 64% for predicting no change", "least_change_taken_as_resolved": "26%"}, "refractive index": {"bar": "missed, with an error in a change of 4.1% among films, against a bar of 3.5% and 19% for predicting no change", "least_change_taken_as_resolved": "7%"}, "dielectric constant κ": {"bar": "missed, with an error in a change of 37% (45% among films), against a bar of 15% and 90% for predicting no change", "least_change_taken_as_resolved": "57%"}, "Tauc gap": {"bar": "missed, with an error in a change of 23%, against a bar of 9% and 39% for predicting no change", "least_change_taken_as_resolved": "26%"}, "mean bond length": {"bar": "missed, with an error in a change of 2.7% among films, against a bar of 2% and 22% for predicting no change", "least_change_taken_as_resolved": "4%"}, "mean coordination number": {"bar": "missed, with an error in a change of 13% (15% among films), against a bar of 10% and 69% for predicting no change", "least_change_taken_as_resolved": "17%"}}}, "atoms_in_the_cell": {"Hf": 19, "Nb": 1, "O": 68, "Ta": 11}, "density_g_per_cm3": 8.385, "youngs_modulus_gpa": 103.776, "mean_coordination": 6.065, "mean_bond_length_angstrom": 2.056, "formation_energy_ev_per_atom": -3.401, "static_dielectric_constant": 15.776, "refractive_index": 2.073, "tauc_gap_ev": 4.755, "bulk_modulus_gpa": 71.955, "shear_modulus_gpa": 41.193, "electronic_dielectric_constant": 4.154, "hse06_gap_between_levels_at_gamma_ev": 4.769, "failures": [], "structure_from_the_learned_potential": {"cubic_cell_side_angstrom": 10.945, "positions_angstrom": {"Hf": [[4.097, 5.249, 8.497], [4.501, 10.199, 7.118], [7.376, 0.142, 7.937], [9.127, 0.067, 2.355], [7.797, 7.986, 2.445], [5.641, 7.318, 5.435], [10.097, 8.213, 8.192], [1.666, 0.093, 9.36], [1.949, 1.913, 2.65], [7.896, 3.261, 2.26], [4.71, 4.254, 2.77], [8.08, 2.37, 5.357], [2.829, 2.304, 6.151], [2.138, 8.009, 6.157], [9.248, 5.194, 9.653], [10.789, 8.99, 0.321], [0.804, 5.34, 7.504], [8.148, 9.242, 5.687], [6.285, 10.116, 0.238]], "Nb": [[4.168, 8.219, 9.611]], "O": [[2.95, 0.102, 2.658], [6.577, 3.301, 3.959], [1.227, 3.774, 3.46], [1.657, 1.488, 4.682], [3.654, 8.156, 2.535], [1.149, 3.41, 6.69], [6.257, 4.08, 1.363], [9.444, 10.201, 4.389], [1.13, 9.817, 5.742], [8.754, 6.796, 3.945], [3.61, 2.814, 2.101], [8.613, 1.742, 3.551], [6.452, 8.012, 0.762], [5.751, 9.306, 9.269], [3.979, 3.385, 4.736], [8.433, 4.371, 5.726], [4.275, 9.793, 0.289], [1.478, 1.1, 7.481], [0.957, 7.429, 7.673], [5.454, 0.89, 8.343], [0.725, 2.539, 1.193], [9.763, 7.622, 10.112], [4.553, 5.88, 1.418], [8.831, 3.274, 10.372], [9.776, 8.042, 6.091], [5.61, 1.156, 0.251], [9.658, 6.156, 7.858], [3.1, 9.814, 8.549], [1.583, 10.355, 0.283], [7.763, 0.474, 5.979], [6.503, 2.784, 6.567], [7.358, 5.52, 9.961], [8.324, 1.615, 1.162], [3.933, 0.697, 6.047], [7.302, 10.126, 1.994], [4.955, 3.842, 9.757], [2.387, 5.821, 6.1], [0.226, 0.38, 2.97], [3.022, 1.563, 9.849], [9.578, 4.175, 2.365], [4.05, 8.617, 5.795], [1.301, 8.29, 1.585], [7.744, 0.127, 9.982], [10.63, 5.255, 0.036], [5.354, 5.683, 6.867], [0.195, 9.635, 9.204], [10.148, 1.588, 5.917], [5.574, 5.621, 4.387], [9.968, 10.899, 0.468], [5.094, 6.549, 9.835], [4.079, 3.534, 7.228], [6.315, 9.6, 6.703], [8.669, 9.586, 7.725], [3.623, 7.376, 8.035], [2.139, 5.019, 0.829], [9.509, 8.86, 1.912], [8.901, 1.572, 8.242], [0.733, 6.076, 2.569], [3.158, 5.59, 3.356], [7.425, 7.197, 6.316], [2.942, 7.606, 10.903], [6.778, 8.507, 4.189], [0.081, 1.524, 9.531], [10.84, 5.475, 5.517], [10.403, 3.921, 8.373], [1.517, 7.479, 4.411], [7.703, 6.129, 1.715], [2.202, 5.055, 8.826]], "Ta": [[10.828, 2.217, 7.67], [6.279, 5.977, 0.485], [4.787, 1.991, 9.792], [0.197, 0.192, 4.862], [2.57, 6.621, 1.695], [5.449, 4.08, 5.776], [2.889, 9.575, 1.588], [9.009, 6.193, 5.635], [9.181, 1.45, 10.313], [1.464, 5.545, 4.341], [0.366, 4.375, 1.538]]}}, "structure_relaxed_by_dft": {"cubic_cell_side_angstrom": 10.913, "positions_angstrom": {"Hf": [[4.077, 5.199, 8.465], [4.506, 10.138, 7.188], [7.303, 0.518, 7.678], [9.149, 0.032, 2.305], [7.754, 7.958, 2.384], [5.618, 7.258, 5.329], [9.949, 8.277, 8.144], [1.631, 0.088, 9.342], [1.944, 1.896, 2.617], [7.918, 3.208, 2.142], [4.727, 4.252, 2.843], [8.209, 2.397, 5.223], [2.928, 2.327, 6.129], [2.135, 7.972, 6.212], [9.164, 5.209, 9.624], [10.766, 8.91, 0.308], [0.775, 5.349, 7.536], [8.109, 9.309, 5.633], [6.28, 10.077, 0.129]], "Nb": [[4.055, 8.165, 9.6]], "O": [[3.008, 0.121, 2.604], [6.719, 3.189, 3.925], [1.201, 3.724, 3.454], [1.746, 1.462, 4.659], [3.652, 8.138, 2.618], [1.214, 3.436, 6.649], [6.236, 4.076, 1.394], [9.497, 10.137, 4.322], [1.159, 9.791, 5.778], [8.626, 6.753, 3.955], [3.607, 2.83, 2.148], [8.812, 1.764, 3.448], [6.407, 7.978, 0.705], [5.624, 9.192, 9.17], [4.198, 3.359, 4.796], [7.915, 4.502, 5.837], [4.278, 9.735, 0.275], [1.569, 1.153, 7.502], [0.852, 7.423, 7.654], [5.37, 0.891, 8.423], [0.712, 2.531, 1.152], [9.639, 7.619, 10.056], [4.542, 5.886, 1.511], [8.782, 3.272, 10.395], [9.689, 8.026, 6.053], [5.601, 1.134, 0.314], [9.529, 6.169, 7.828], [3.001, 9.715, 8.52], [1.568, 10.253, 0.284], [7.863, 0.527, 5.702], [6.621, 2.488, 6.616], [7.247, 5.451, 9.855], [8.277, 1.519, 1.104], [3.925, 0.666, 6.108], [7.321, 10.063, 1.883], [4.89, 3.856, 9.843], [2.319, 5.775, 6.131], [0.307, 0.334, 2.907], [2.964, 1.518, 9.971], [9.55, 4.191, 2.332], [4.09, 8.529, 5.878], [1.282, 8.247, 1.666], [7.658, 0.202, 9.764], [10.612, 5.273, 10.908], [5.353, 5.651, 6.828], [0.175, 9.592, 9.164], [10.226, 1.628, 5.856], [5.667, 5.529, 4.356], [9.917, 10.812, 0.388], [4.986, 6.5, 9.834], [4.241, 3.447, 7.277], [6.348, 9.851, 6.662], [8.695, 9.804, 7.578], [3.487, 7.265, 8.041], [2.155, 5.017, 0.875], [9.506, 8.791, 1.895], [8.937, 1.717, 8.138], [0.702, 6.034, 2.614], [3.121, 5.533, 3.455], [7.326, 7.318, 6.324], [2.898, 7.599, 0.064], [6.722, 8.506, 4.122], [0.066, 1.507, 9.486], [10.657, 5.343, 5.527], [10.377, 3.941, 8.367], [1.446, 7.414, 4.48], [7.733, 6.12, 1.586], [2.185, 4.957, 8.814]], "Ta": [[10.872, 2.25, 7.631], [6.216, 5.925, 0.459], [4.717, 1.998, 9.868], [0.259, 0.18, 4.817], [2.555, 6.606, 1.812], [5.707, 4.013, 5.854], [2.895, 9.527, 1.589], [8.896, 6.217, 5.671], [9.125, 1.423, 10.228], [1.378, 5.474, 4.388], [0.376, 4.371, 1.492]]}}, "run_times": ["melt and quench on the learned potential PET-MAD-S 1.6 (with VASP's single points, to correct its pressure), 6 runs (99 atoms): 6,004 to 7,838 s each on 4 vCPUs (AMD EPYC).", "r²SCAN+rVV10 relaxation in VASP, 6 runs (99 atoms): 452 to 910 s each on 16 vCPUs (AMD EPYC, Intel Xeon).", "r²SCAN response to a field in VASP, 4 runs (99 atoms): 1,247 to 2,970 s each on 16 vCPUs (AMD EPYC, Intel Xeon).", "r²SCAN+rVV10 force constants in VASP, 4 runs (99 atoms): 488 to 1,282 s each on 16 vCPUs (AMD EPYC, Intel Xeon).", "r²SCAN+rVV10 elastic constants in VASP, 6 runs (99 atoms): 674 to 1,789 s each on 16 vCPUs (AMD EPYC, Intel Xeon).", "HSE06 levels in VASP, 4 runs (99 atoms): 190 to 374 s each on 16 vCPUs (Intel Xeon).", "r²SCAN optical spectrum in VASP, 4 runs (99 atoms): 549 to 845 s each on 16 vCPUs (AMD EPYC, Intel Xeon)."]}